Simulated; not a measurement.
{"reaction": "[V(OiPr)4]2 → 2 V(OiPr)4", "what": "Splitting the dimer of tetraisopropoxovanadium, in the gas", "ligands": {"OiPr": "isopropoxo"}, "about": "Each species is calculated as one uncharged molecule in vacuum, in its lowest form found, whatever its form in a real solid, liquid or vapour. Molecules are chosen to fill series, and some have never been made.", "series": ["Splitting the dimer of M(OiPr)4, in the gas", "Splitting the dimer of VZ4, in the gas"], "method": {"program": "The DFT code, in Gaussian basis sets, with all electrons and scalar relativity (X2C).", "structures": "Shapes, conformers and spins were searched with the learned potential OrbMol-v2. The lowest few of each spin were then relaxed in PBE0-D3(BJ), which also gave the harmonic vibrations. That used x2c-TZVPPall on C and H, and the energies' basis on other atoms.", "energies": "Single points on those structures, each with a search for lower electronic states, in x2c-TZVPPall (quadruple zeta from K on) with added diffuse functions, and with no counterpoise correction. Open shells are unrestricted, and so is a singlet where that lowers it. Each species has the spin that is lowest in ωB97M-V, which is the main method. ωB97M(2) is a double hybrid. Its second-order term can fail badly for a partly filled d shell, above all in the first row.", "thermal_terms": "An ideal gas at 1 bar, of rigid rotors with PBE0-D3(BJ)'s unscaled harmonic vibrations. The entropy of modes under about 100 cm⁻¹ is damped by Grimme's formula. Only one conformer counts, so entropies and free energies of floppy molecules are rough. All the methods share these terms, and the spin–orbit shift.", "charges_and_bond_orders": "Intrinsic charges and spin populations come from the DFT code's own form of intrinsic atomic orbitals, and bond orders are Wiberg–Mayer indices in similar orbitals.", "spin_orbit_coupling": "Only degenerate radicals' first-order lowering is counted, from their PBE0 orbitals, or for a free atom from the DFT code's built-in PBE atom."}, "check_against_measurements": "This reaction counts as unchecked, as the check had too few cases like it. On 20 measured enthalpies of splitting dimers (halides of Li, Na, K, Al, Ga, In, Sn and Fe, and Al2Me6), ωB97M-V is off by a mean of 5 kJ/mol (3.1%), and passes the marks that were set beforehand.", "check_of_the_search": "Of 139 random reactions that were searched again, with 2.5 times the effort and other random starts, 0 of 263 species and 2 of 32 saddles came out over 4 kJ/mol lower. The largest fall in a barrier was 41 kJ/mol (13%). The reaction enthalpies moved by a mean of 0.1 kJ/mol (0.04%). That leaves out 1 whose repeat hadn't ended.", "doubts": ["Some of these results are doubtful; see the notes after them."], "products_less_reactants": {"enthalpy_at_298_K_kJ_per_mol": {"ωB97M-V": 110.4, "PBE0-D3(BJ)": 88.2, "r²SCAN-D4": 92.9, "ωB97M(2)": 109.8}, "agreement": "The 4 values agree on its sign. They span 22 kJ/mol, or 20% of ωB97M-V's.", "its_parts_kJ_per_mol": {"ωB97M-V electronic energy": 118.4, "spin–orbit shift": 0.0, "PBE0-D3(BJ) zero-point energy": -11.6, "heating to 298 K": 3.6}, "PBE0-D3(BJ)_entropy_at_298_K_J_per_mol_K": 271, "ωB97M-V_Gibbs_energy_at_1_bar_kJ_per_mol": {"298 K": 29, "500 K": -22, "700 K": -71}, "D3(BJ)_dispersion's_part_of_PBE0's_value_kJ_per_mol": 81.1}, "ceilings_on_the_rate": {"method": "A rough ceiling, as no path was searched: the equilibrium constant, times the rate at which the two products would rejoin if every collision of hard spheres 5 Å across did so, and at most kT/h. A barrier to rejoining, a change of spin or the need to line up makes the real rate lower, perhaps by powers of ten. It's the forward rate alone, in the high-pressure limit, so a small molecule at a reactor's pressure can be far slower, and a surface far faster. The rates aren't checked against measurements, and an error of 10 kJ/mol changes one 8-fold at 300 °C. The methods share their entropies, whose error can be tenfold too, and isn't in the spread.", "200 °C": {"log10_of_the_rate_per_s": {"ωB97M-V": 10.9, "PBE0-D3(BJ)": 13.0, "r²SCAN-D4": 12.8, "ωB97M(2)": 11.0}, "spread_across_methods_in_powers_of_ten": 2.1, "at the cap that kT/h sets": ["PBE0-D3(BJ)"], "in_ωB97M-V": {"set_by": "the products' parting", "ΔH_kJ_per_mol": 108, "log10_of_the_prefactor_of_exp(−ΔH/RT)_per_s": 22.8}}, "300 °C": {"log10_of_the_rate_per_s": {"ωB97M-V": 12.8, "PBE0-D3(BJ)": 13.1, "r²SCAN-D4": 13.1, "ωB97M(2)": 12.9}, "spread_across_methods_in_powers_of_ten": 0.2, "at the cap that kT/h sets": ["PBE0-D3(BJ)", "r²SCAN-D4"], "in_ωB97M-V": {"set_by": "the products' parting", "ΔH_kJ_per_mol": 106, "log10_of_the_prefactor_of_exp(−ΔH/RT)_per_s": 22.5}}, "400 °C": "In every method it's at the cap that kT/h sets, 10^13.1 per s, so the energies don't limit it."}, "species": [{"species": "[V(OiPr)4]2", "name": "tetraisopropoxovanadium dimer", "formula": "C24H56O8V2", "spin": "triplet", "⟨S²⟩_in_ωB97M-V": 2.014, "spins_tried": ["singlet", "triplet"], "electronic_energies_of_other_low_spins_over_this_one_kJ_per_mol": {"broken-symmetry singlet (a mixture of spins, with ⟨S²⟩ = 1.01 in ωB97M-V)": {"ωB97M-V": 0.3, "PBE0-D3(BJ)": 0.4, "r²SCAN-D4": 0.6, "ωB97M(2)": 0.2}}, "starts_relaxed": {"by the learned potential": 142, "by DFT, until clearly higher": 5}, "in_PBE0-D3(BJ)": {"bonds_to_the_centre": [{"ligand": "OiPr", "count": 2, "distances_Å": {"V–O": 1.807}, "bond_order": 0.88, "relaxed_force_constant_N_per_m": 307, "ligand's_intrinsic_charge_e": -0.39}, {"ligand": "OiPr", "count": 2, "distances_Å": {"V–O": 1.777}, "bond_order": 0.93, "relaxed_force_constant_N_per_m": 336, "ligand's_intrinsic_charge_e": -0.36}, {"ligand": "OiPr", "count": 2, "binds": "bridging", "distances_Å": {"V–O": [1.889, 2.123]}, "sum_of_those_bonds'_orders": 0.91, "ligand's_intrinsic_charge_e": -0.42}, {"ligand": "OiPr", "count": 2, "distances_Å": {"V–O": 1.763}, "bond_order": 0.97, "relaxed_force_constant_N_per_m": 340, "ligand's_intrinsic_charge_e": -0.34}], "angles_degrees": {"O–V–O": [75, 86, 91, 95, 96, 97, 115, 120, 122, 170]}, "distance_between_the_centres_Å": 3.181, "bond_order_between_the_centres": 0.0, "centre's_charge_e": {"intrinsic": 1.51, "Bader": 2.2}, "centre's_intrinsic_spin_population": 1.05, "dipole_moment_D": 0.0, "highest_filled_level_eV": -6.33, "orbital_gap_eV": 4.43, "zero_point_energy_kJ_per_mol": 2076.0, "entropy_at_298_K_J_per_mol_K": 1096, "strongest_harmonic_infrared_bands_[cm⁻¹,km/mol]": [[600, 426], [658, 506], [1023, 483], [1159, 497], [3133, 503]], "atoms_Å": "V 0.000 0.000 0.000; C 1.550 -0.120 3.314; C 0.631 0.900 2.664; C 0.851 2.288 3.239; O 0.871 0.935 1.278; H 1.405 -1.101 2.863; H 1.351 -0.190 4.386; H 2.592 0.178 3.177; H -0.410 0.596 2.851; H 0.202 3.021 2.758; H 0.652 2.300 4.312; H 1.887 2.595 3.077; C -1.243 3.241 -0.143; C -1.903 2.140 0.663; C -3.416 2.238 0.642; O -1.539 0.873 0.166; H -1.556 3.182 -1.188; H -0.157 3.148 -0.095; H -1.522 4.223 0.244; H -1.561 2.212 1.702; H -3.745 3.185 1.075; H -3.786 2.179 -0.383; H -3.859 1.423 1.215; C 2.909 2.062 -0.764; C 2.639 0.659 -1.268; C 3.317 -0.400 -0.421; O 1.235 0.394 -1.374; H 2.523 2.184 0.246; H 2.450 2.809 -1.411; H 3.986 2.243 -0.757; H 3.025 0.565 -2.287; H 2.985 -0.336 0.615; H 3.085 -1.391 -0.809; H 4.400 -0.262 -0.451; C -1.462 -3.258 1.179; C -0.151 -2.937 0.490; C 0.984 -3.812 0.985; O 0.196 -1.595 0.724; H -1.363 -3.112 2.257; H -2.259 -2.608 0.817; H -1.751 -4.294 0.995; H -0.264 -3.079 -0.590; H 0.785 -4.862 0.760; H 1.103 -3.706 2.065; H 1.922 -3.527 0.508; V 0.395 -0.472 -3.120; C -1.153 -0.352 -6.435; C -0.235 -1.373 -5.785; C -0.455 -2.760 -6.361; O -0.476 -1.407 -4.399; H -1.008 0.628 -5.984; H -0.954 -0.282 -7.507; H -2.196 -0.650 -6.298; H 0.807 -1.069 -5.971; H 0.194 -3.493 -5.880; H -0.256 -2.771 -7.434; H -1.490 -3.068 -6.199; C 1.635 -3.715 -2.978; C 2.296 -2.613 -3.782; C 3.808 -2.713 -3.759; O 1.933 -1.347 -3.285; H 1.947 -3.658 -1.933; H 0.549 -3.622 -3.027; H 1.913 -4.697 -3.366; H 1.955 -2.685 -4.822; H 4.138 -3.659 -4.193; H 4.178 -2.655 -2.733; H 4.253 -1.896 -4.330; C -2.513 -2.535 -2.356; C -2.244 -1.131 -1.851; C -2.923 -0.074 -2.698; O -0.840 -0.866 -1.746; H -2.127 -2.657 -3.366; H -2.053 -3.282 -1.708; H -3.590 -2.717 -2.363; H -2.630 -1.039 -0.832; H -2.591 -0.136 -3.734; H -2.692 0.918 -2.310; H -4.005 -0.212 -2.669; C 1.857 2.786 -4.299; C 0.547 2.465 -3.609; C -0.588 3.340 -4.104; O 0.200 1.123 -3.845; H 1.759 2.640 -5.377; H 2.655 2.136 -3.937; H 2.147 3.822 -4.115; H 0.660 2.606 -2.529; H -0.388 4.390 -3.879; H -0.707 3.234 -5.184; H -1.526 3.055 -3.627"}}, {"species": "V(OiPr)4", "name": "tetraisopropoxovanadium", "formula": "C12H28O4V", "spin": "doublet", "⟨S²⟩_in_ωB97M-V": 0.756, "starts_relaxed": {"by the learned potential": 56, "by DFT, until clearly higher": 2}, "in_PBE0-D3(BJ)": {"bonds_to_the_centre": [{"ligand": "OiPr", "count": 2, "distances_Å": {"V–O": 1.785}, "bond_order": 0.9, "relaxed_force_constant_N_per_m": 367, "ligand's_intrinsic_charge_e": -0.39}, {"ligand": "OiPr", "count": 2, "distances_Å": {"V–O": 1.765}, "bond_order": 0.95, "relaxed_force_constant_N_per_m": 387, "ligand's_intrinsic_charge_e": -0.36}], "angles_degrees": {"O–V–O": [104, 109, 110, 114]}, "centre's_charge_e": {"intrinsic": 1.5, "Bader": 2.16}, "centre's_intrinsic_spin_population": 1.02, "dipole_moment_D": 1.64, "highest_filled_level_eV": -6.06, "orbital_gap_eV": 4.58, "zero_point_energy_kJ_per_mol": 1032.2, "entropy_at_298_K_J_per_mol_K": 684, "strongest_harmonic_infrared_bands_[cm⁻¹,km/mol]": [[701, 224], [1009, 373], [1016, 482], [1146, 367], [3132, 276]], "atoms_Å": "V 0.000 0.000 0.000; C -2.917 2.266 -1.011; C -1.608 1.732 -1.556; C -1.600 1.661 -3.070; O -1.387 0.435 -1.035; H -3.739 1.613 -1.312; H -3.115 3.271 -1.389; H -2.892 2.306 0.079; H -0.795 2.401 -1.233; H -1.759 2.649 -3.507; H -0.647 1.274 -3.432; H -2.394 0.996 -3.415; C 2.759 -1.533 -1.874; C 1.858 -0.346 -2.145; C 2.525 0.708 -3.005; O 1.489 0.250 -0.914; H 2.256 -2.254 -1.229; H 3.033 -2.031 -2.807; H 3.673 -1.203 -1.375; H 0.952 -0.698 -2.659; H 2.808 0.292 -3.974; H 1.853 1.551 -3.172; H 3.424 1.080 -2.508; C -0.668 -3.725 -0.894; C -1.277 -2.580 -0.109; C -2.063 -3.062 1.094; O -0.236 -1.728 0.335; H 0.021 -4.290 -0.264; H -1.446 -4.402 -1.254; H -0.116 -3.348 -1.757; H -1.945 -2.009 -0.766; H -1.409 -3.608 1.778; H -2.497 -2.219 1.633; H -2.874 -3.726 0.785; C -1.334 2.385 2.913; C -1.150 0.959 2.438; C -0.829 0.004 3.569; O -0.094 0.936 1.493; H -1.554 3.047 2.074; H -0.421 2.738 3.397; H -2.155 2.449 3.630; H -2.076 0.629 1.946; H 0.082 0.323 4.079; H -1.644 -0.021 4.295; H -0.673 -1.005 3.184"}}], "notes_on_the_results": {"doubts": ["In ωB97M-V the broken-symmetry singlet (a mixture of spins, with ⟨S²⟩ = 1.01 in ωB97M-V) of [V(OiPr)4]2 is only 0 kJ/mol higher, which is too little to be sure of its spin."], "remarks": ["The dimer is bridged by 2 OiPr."]}, "run_times": ["search over shapes, conformers and spins, with the learned potential OrbMol-v2, 2 runs (45 to 90 atoms): 973 to 4,310 s each on 4 vCPUs (AMD EPYC, Intel Xeon).", "PBE0-D3(BJ) relaxations and vibrations, in the DFT code (90 atoms): 1,633 s on one H200.", "single points in four functionals, with PBE0's charges and bond orders, in the DFT code, 2 runs (90 atoms): 198 to 213 s each on one H200.", "PBE0-D3(BJ) relaxations and vibrations, in the DFT code (45 atoms): 9,057 s on 16 vCPUs (AMD EPYC).", "single points in four functionals, with PBE0's charges and bond orders, in the DFT code (45 atoms): 654 s on 16 vCPUs (AMD EPYC)."]}